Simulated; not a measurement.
{"formula": "RbNiNpS4", "space_group": "P2_1/m", "property": "relaxed structure and formation energy", "method": {"name": "r²SCAN", "program": "dft", "known_error": "On compounds of Pa to Cm in our tests, with or without rVV10, it missed over 50 measured formation enthalpies by 0.07 to 0.08 eV per atom and 147 volumes by 2.2% on average."}, "notes": ["A learned potential took the relaxation's first steps, and DFT finished it. No distortion of lower symmetry was looked for, except any that an order of spins or orbitals brings, so the crystal may be unstable against one.", "The values with spin–orbit coupling rest on a further run, with no atom moved and the spins started along c. All the others leave it out. With Pa to Cm we haven't tested the coupling's effect on the formation energy against measurement, and it can differ much between functionals and between programs.", "The hull is built from a list of measured and predicted phases of these elements, in the same method. Most of those were relaxed by a learned potential and then loosely by DFT, which in a few left the potential's cell as it was.", "In our tests the cohesive energies of 22 transition metals missed by 0.4 eV per atom on average, and a compound carries its elements' errors in proportion.", "In our tests the cohesive energies of Th to Cm missed by up to 1 eV per atom.", "A label such as S1 counts that element's sites, in the structure's order.", "The formation energy is relative to bcc Rb, ferromagnetic fcc Ni, α-Np and orthorhombic S₈.", "Our list of phases has no other structure of this formula, so none was compared.", "A partly filled 5f shell has several states in r²SCAN, and a calculation can end in one that is up to 0.1 eV per atom above the lowest, with another gap and another ranking of the magnetic orders.", "The moments on neptunium are the spins alone, without the orbital moment, which opposes the spin and is usually as large or larger. The real moments on neptunium, and their order, may be quite different, or they may vanish.", "Neptunium has no stable isotope, so this crystal is radioactive.", "r²SCAN can choose the wrong magnetic order, or give one to a crystal that really has none."], "values": {"formation_energy_eV_per_atom": -1.226, "energy_above_hull_meV_per_atom": 102, "cohesive_energy_eV_per_atom": 4.31, "band_gap_eV": 0.13, "gap_is_direct": false, "least_direct_gap_eV": 0.38, "density_g_per_cm3": 5.05, "volume_Å3_per_atom": 23.94, "magnetic_order": "antiferromagnetic", "kind_of_order_is_decided_in_this_method": true, "net_moment_μB_per_formula_unit": 0.0, "formation_energy_with_spin_orbit_eV_per_atom": -1.223, "band_gap_with_spin_orbit_eV": 0.1, "dimensions_of_bonding": 3, "is_polar": false, "nearest_neighbours_Å": {"Ni–S": 2.16, "Np–S": 2.6, "Rb–S": 3.26}, "neighbours": {"Rb": "8 S at 3.26 to 3.53 Å", "Ni": "4 S (2 at 2.16, 1 at 2.19 and 1 at 2.20 Å) and 1 Np at 3.20 Å [NiS₄, with angles of 86, 106, 111 and 123°]", "Np": "8 S at 2.60 to 3.09 Å and 1 Ni at 3.20 Å", "S1": "1 Ni at 2.19 Å, 1 Np at 2.60 Å and 3 Rb (2 at 3.26 and 1 at 3.33 Å)", "S2": "1 Ni at 2.20 Å, 3 Np (1 at 2.72 and 2 at 3.09 Å) and 1 Rb at 3.44 Å", "S3": "1 Ni at 2.16 Å, 2 Np at 2.82 and 2.83 Å and 2 Rb at 3.49 and 3.53 Å"}, "shortest_distances_of_other_pairs_Å": {"Rb–Ni": 3.84}, "lowest_mixture_of_other_formulas": [{"formula": "RbNp2S6", "space_group": "Immm", "share_of_atoms": 0.429, "formation_energy_eV_per_atom": -1.585, "structure_is_from": "OQMD"}, {"formula": "Rb2Ni3S4", "space_group": "Fmmm", "share_of_atoms": 0.286, "formation_energy_eV_per_atom": -0.878, "structure_is_from": "the Materials Project"}, {"formula": "Rb2Np3S6", "space_group": "C2/m", "share_of_atoms": 0.175, "formation_energy_eV_per_atom": -1.971, "structure_is_from": "Alexandria"}, {"formula": "Ni3S4", "space_group": "Fd-3m", "share_of_atoms": 0.111, "formation_energy_eV_per_atom": -0.484, "structure_is_from": "the Materials Project"}], "energy_above_that_mixture_meV_per_atom": 102}, "structure": {"cell": {"a": 6.611, "b": 5.83, "c": 9.12, "beta": 107.51}, "sites": [["Rb", "2e", 0.2545, 0.25, 0.0558], ["Ni", "2e", 0.7631, 0.25, 0.6741], ["Np", "2e", 0.2555, 0.25, 0.5517], ["S", "2e", 0.5481, 0.25, 0.8157], ["S", "2e", 0.5826, 0.25, 0.4285], ["S", "4f", 0.0104, 0.5029, 0.6999]], "relaxed_in": "r²SCAN", "before_relaxation": {"source": "a calculated one from the Alexandria database", "left_out_as_compressed": true, "compared_with": "the relaxed cell, which is over 3% larger"}}, "notes_on_the_results": {"notes": ["Through its 4 S, Ni shares edges with 4 Np. Through its 8 S, Np shares edges with 4 Ni and 4 Np, and corners with 2 Np. That count leaves out Rb.", "The band gap is indirect, from Γ to the zone-boundary point k = (0.5, 0.5, −0.5). The least direct gap lies at the zone-boundary point k = (0.5, 0.5, −0.5). r²SCAN puts the filled 5f levels of neptunium too high and the empty ones too low, so the real gap may be much wider than r²SCAN's. Here k is in the reciprocal axes of the conventional cell.", "Spin–orbit coupling changes the gap by at most a third, and on average narrows the direct gaps by under a third of the least one, so the bands are taken not to be inverted by it."]}, "run_times": {"relaxation_and_ground_state": ["The learned potential PET-OMat, first guess at the structure, which DFT may not use (14 atoms): 7 s on 4 vCPUs (AMD EPYC).", "r²SCAN single point (14 atoms, 36 k-points, spin-polarised): 6.8 min on 4 vCPUs (Intel Xeon).", "r²SCAN single point, 26 runs (spin-polarised): from 36 s to 10 min (both of those: 28 atoms, 72 k-points, light settings) on 16 vCPUs, summing to 61 min.", "r²SCAN relaxation, 3 runs (14 atoms, spin-polarised): from 6.8 min (120 k-points, 8 steps) to 11 min (270 k-points, 8 steps) on 16 vCPUs (Intel Xeon), summing to 29 min.", "r²SCAN single point with band energies, 3 runs (14 atoms, spin-polarised): from 50 s (36 k-points, bands at 18 k-points) to 2.2 min (120 k-points, bands at 128 k-points) on 16 vCPUs (Intel Xeon), summing to 5.0 min.", "r²SCAN+SOC single point with band energies, 2 runs (14 atoms, 36 k-points): 4.5 min (bands at 18 k-points) and 24 min (with a search for the band edges over many further k-points) on 16 vCPUs (Intel Xeon).", "Together these used 33 vCPU-hours."]}}